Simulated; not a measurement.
{"formula": "Dy", "space_group": "P6_3/mmc", "property": "the elastic constants, and the bulk, shear and Young's moduli", "method": {"name": "small strains, starting from the crystal as relaxed in vdW-DF2", "program": "VASP 6.6.1", "run_in": "vdW-DF2", "as_run": ["VASP strained the relaxed crystal, in vdW-DF2."], "in_general": "The cell is strained slightly along each independent direction, its atoms are relaxed, and the elastic constants are read from the stresses, in the ground state's own method and magnetic order. The moduli are Hill's means for a dense polycrystal at 0 K. They say how a perfect crystal gives at first, and nothing of when it yields or breaks. Our DFT code, VASP or ABINIT gives the forces and stresses, and our own scripts fit the constants to them. Outside our DFT code they also relax the atoms, and they correct VASP's stress for its cutoff.", "caveats": ["Our PAW files hold the 4f electrons of Dy in the core, as those of a trivalent ion, so its 4f moments and levels are left out unless a method treats that shell by name."]}, "notes": ["VASP strained the relaxed crystal, in vdW-DF2."], "structure": {"cell": {"a": 3.661, "c": 5.714}, "sites": [["Dy", "2c", "1/3", "2/3", 0.25]], "relaxed_in": "vdW-DF2", "starting_structure": "a measured one from the Crystallography Open Database"}, "values": {"bulk_modulus_in_GPa": 41, "shear_modulus_in_GPa": 23, "Young's_modulus_in_GPa": 59}, "notes_on_the_results": {"notes": ["Elastic constants in GPa (atoms relaxed under strains of about 2%, x along a and y in the plane of a and b): C₁₁ = 68.4, C₁₂ = 22.2, C₁₃ = 27.1, C₃₃ = 80.8, C₄₄ = 23.0.", "A polycrystal, by Hill's mean: bulk modulus 40.9 GPa, shear modulus 23.2 GPa, Young's modulus 58.5 GPa, Poisson's ratio 0.26."]}, "run_times": {"this_calculation": ["The learned potential PET-OMat, finite-difference Hessian to precondition DFT's relaxation, 4 runs (2 atoms): 1 to 10 s each on 4 vCPUs (AMD EPYC), summing to 22 s.", "VASP, vdW-DF2 relaxation in a fixed cell for the elastic constants, 4 runs (2 atoms, 7,260 k-points): from 66 s (1 step) to 4.4 min (2 steps) on 16 vCPUs (AMD EPYC), summing to 9.8 min.", "Together these used 2.6 vCPU-hours."]}}